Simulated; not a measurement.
{"series": "A molecule breaks one of a surface atom's bonds (the etchant: HF; the surface: β-Si₃N₄(0001) with 6.0 NH₂ and 6.0 NH per nm²; the site: 1; the bond: to *NH (a back bond); the atom's end groups: F; the atom's bonds to the solid: 3; the strain, in %: -2)", "what_changes": "the proton's relay", "about": "These values are gathered from the members' own records, and the series may have further members that aren't given here. A pair of members is compared in the methods that have both. The methods disagree on it if two put it in opposite orders, each by more than any stated margin, and it's otherwise too close to tell if one is within that margin. Signs are counted likewise. A percentage is null where the mean size is within the margin. Agreement between methods doesn't show that they're right.", "quantities": [{"quantity": "the barrier from the lowest earlier minimum on the surface to the saddle, in eV", "methods_and_checks": ["Plane-wave PAW DFT on slabs in VASP 6.6.1, with no zero-point terms. A learned potential proposed the structures, r²SCAN+rVV10 converged them, and any other method is a single point on those. Where 17 saddles from the same search were set against experiments, mostly for small molecules on silicon and metals, r²SCAN+rVV10's energy from the gas was off by 0.38 eV on average (70% of their mean size), and too low in 16. Against seven measured activation energies of eliminations from silanes, halodisilanes and germanes in the gas, r²SCAN+rVV10 with zero-point terms was off by 0.18 eV on average (8%), and missed our mark on the changes between like reactions (0.28 eV off, or about 100% of their mean size). On those molecules ωB97M-V (7%) and CCSD(T) (5%) met our marks. The highest step of one atom's removal didn't predict the measured activation energies of eight whole etches of Si and SiO₂, and missed our mark. Three of those, all by halogens or their atoms, had a stage for which no path to a stable product was found, and the other five were off by 0.8 eV on average (about 80%). These checks, and any counts of repeated searches, are from calculations in our DFT code, another code. The quickest 26 of 28 steps that were searched afresh in both codes had the same sort of outcome, though in one a search found only a part of the path. Their r²SCAN+rVV10 barriers and other energies differed by a mean 0.018 eV (under 2%), and by at most 0.05 eV but for two reaction energies (0.13 and 0.28 eV), whose searches probably found different products. The other 2 weren't compared. RPBE has no dispersion term, so can put a state that dispersion binds, as it does a large adsorbed molecule, far too high. The methods' agreement is therefore also counted without it. A value “on a cluster” is a hybrid's on the slab, corrected to the named method on a cluster that is cut from it, and so isn't independent of that hybrid's."], "members": [{"member": "H₂O", "note": "Its own record lists a doubt. The bond may stay as a dative one, so this is an addition across it.", "r²SCAN+rVV10": 1.27, "CCSD(T) on a cluster": 1.54, "HSE06-D3(BJ)": 1.42, "rev-vdW-DF2": 1.29, "RPBE": 1.59, "ωB97M-V on a cluster": 1.5}, {"member": "none", "note": "Its own record lists a doubt. The bond may stay as a dative one, so this is an addition across it.", "r²SCAN+rVV10": 1.49, "CCSD(T) on a cluster": 1.69, "HSE06-D3(BJ)": 1.57, "rev-vdW-DF2": 1.47, "RPBE": 1.71, "ωB97M-V on a cluster": 1.57}], "agreement": {"margin": 0.03, "all methods but CCSD(T) on a cluster and RPBE and ωB97M-V on a cluster": {"on_each_member's_sign": {"agree": 2, "disagree": 0}, "on_each_pair's_order": {"agree": 1, "disagree": 0}}, "all methods": {"on_each_member's_sign": {"agree": 2, "disagree": 0}, "on_each_pair's_order": {"agree": 1, "disagree": 0}}, "HSE06-D3(BJ) against r²SCAN+rVV10": {"on_each_member's_sign": {"agree": 2, "disagree": 0}, "on_each_pair's_order": {"agree": 1, "disagree": 0}, "mean_difference": 0.115, "mean_absolute_difference_as_percent_of_the_mean_size": 8.3, "mean_absolute_difference_in_changes_between_members_as_percent_of_their_mean_size": 31.8}, "rev-vdW-DF2 against r²SCAN+rVV10": {"on_each_member's_sign": {"agree": 2, "disagree": 0}, "on_each_pair's_order": {"agree": 1, "disagree": 0}, "mean_difference": 0.0, "mean_absolute_difference_as_percent_of_the_mean_size": 1.4, "mean_absolute_difference_in_changes_between_members_as_percent_of_their_mean_size": 18.2}, "CCSD(T) on a cluster against r²SCAN+rVV10": {"on_each_member's_sign": {"agree": 2, "disagree": 0}, "on_each_pair's_order": {"agree": 1, "disagree": 0}, "mean_difference": 0.235, "mean_absolute_difference_as_percent_of_the_mean_size": 17.0, "mean_absolute_difference_in_changes_between_members_as_percent_of_their_mean_size": 31.8}, "RPBE against r²SCAN+rVV10": {"on_each_member's_sign": {"agree": 2, "disagree": 0}, "on_each_pair's_order": {"agree": 1, "disagree": 0}, "mean_difference": 0.27, "mean_absolute_difference_as_percent_of_the_mean_size": 19.6, "mean_absolute_difference_in_changes_between_members_as_percent_of_their_mean_size": 45.5}, "ωB97M-V on a cluster against r²SCAN+rVV10": {"on_each_member's_sign": {"agree": 2, "disagree": 0}, "on_each_pair's_order": {"agree": 1, "disagree": 0}, "mean_difference": 0.155, "mean_absolute_difference_as_percent_of_the_mean_size": 11.2, "mean_absolute_difference_in_changes_between_members_as_percent_of_their_mean_size": 68.2}}}, {"quantity": "the largest rise on the whole way from the reactants to the products, any desorption included, in eV", "methods_and_checks": ["Plane-wave PAW DFT on slabs in VASP 6.6.1, with no zero-point terms. A learned potential proposed the structures, r²SCAN+rVV10 converged them, and any other method is a single point on those. Where 17 saddles from the same search were set against experiments, mostly for small molecules on silicon and metals, r²SCAN+rVV10's energy from the gas was off by 0.38 eV on average (70% of their mean size), and too low in 16. Against seven measured activation energies of eliminations from silanes, halodisilanes and germanes in the gas, r²SCAN+rVV10 with zero-point terms was off by 0.18 eV on average (8%), and missed our mark on the changes between like reactions (0.28 eV off, or about 100% of their mean size). On those molecules ωB97M-V (7%) and CCSD(T) (5%) met our marks. The highest step of one atom's removal didn't predict the measured activation energies of eight whole etches of Si and SiO₂, and missed our mark. Three of those, all by halogens or their atoms, had a stage for which no path to a stable product was found, and the other five were off by 0.8 eV on average (about 80%). These checks, and any counts of repeated searches, are from calculations in our DFT code, another code. The quickest 26 of 28 steps that were searched afresh in both codes had the same sort of outcome, though in one a search found only a part of the path. Their r²SCAN+rVV10 barriers and other energies differed by a mean 0.018 eV (under 2%), and by at most 0.05 eV but for two reaction energies (0.13 and 0.28 eV), whose searches probably found different products. The other 2 weren't compared. RPBE has no dispersion term, so can put a state that dispersion binds, as it does a large adsorbed molecule, far too high. The methods' agreement is therefore also counted without it. A value “on a cluster” is a hybrid's on the slab, corrected to the named method on a cluster that is cut from it, and so isn't independent of that hybrid's."], "members": [{"member": "H₂O", "note": "Its own record lists a doubt. The bond may stay as a dative one, so this is an addition across it. It includes the relay's own desorption.", "r²SCAN+rVV10": 1.53, "CCSD(T) on a cluster": 1.59, "HSE06-D3(BJ)": 1.6, "rev-vdW-DF2": 1.52, "RPBE": 1.59, "ωB97M-V on a cluster": 1.57}, {"member": "none", "note": "Its own record lists a doubt. The bond may stay as a dative one, so this is an addition across it.", "r²SCAN+rVV10": 1.49, "CCSD(T) on a cluster": 1.69, "HSE06-D3(BJ)": 1.57, "rev-vdW-DF2": 1.47, "RPBE": 1.71, "ωB97M-V on a cluster": 1.57}], "agreement": {"margin": 0.03, "all methods but CCSD(T) on a cluster and RPBE and ωB97M-V on a cluster": {"on_each_member's_sign": {"agree": 2, "disagree": 0}, "on_each_pair's_order": {"agree": 0, "disagree": 0, "too_close_to_tell": 1}}, "all methods": {"on_each_member's_sign": {"agree": 2, "disagree": 0}, "on_each_pair's_order": {"agree": 0, "disagree": 1}}, "HSE06-D3(BJ) against r²SCAN+rVV10": {"on_each_member's_sign": {"agree": 2, "disagree": 0}, "on_each_pair's_order": {"agree": 0, "disagree": 0, "too_close_to_tell": 1}, "mean_difference": 0.075, "mean_absolute_difference_as_percent_of_the_mean_size": 5.0, "mean_absolute_difference_in_changes_between_members_as_percent_of_their_mean_size": 25.0}, "rev-vdW-DF2 against r²SCAN+rVV10": {"on_each_member's_sign": {"agree": 2, "disagree": 0}, "on_each_pair's_order": {"agree": 1, "disagree": 0}, "mean_difference": -0.015, "mean_absolute_difference_as_percent_of_the_mean_size": 1.0, "mean_absolute_difference_in_changes_between_members_as_percent_of_their_mean_size": 25.0}, "CCSD(T) on a cluster against r²SCAN+rVV10": {"on_each_member's_sign": {"agree": 2, "disagree": 0}, "on_each_pair's_order": {"agree": 0, "disagree": 1}, "mean_difference": 0.13, "mean_absolute_difference_as_percent_of_the_mean_size": 8.6, "mean_absolute_difference_in_changes_between_members_as_percent_of_their_mean_size": 350.0}, "RPBE against r²SCAN+rVV10": {"on_each_member's_sign": {"agree": 2, "disagree": 0}, "on_each_pair's_order": {"agree": 0, "disagree": 1}, "mean_difference": 0.14, "mean_absolute_difference_as_percent_of_the_mean_size": 9.3, "mean_absolute_difference_in_changes_between_members_as_percent_of_their_mean_size": 400.0}, "ωB97M-V on a cluster against r²SCAN+rVV10": {"on_each_member's_sign": {"agree": 2, "disagree": 0}, "on_each_pair's_order": {"agree": 0, "disagree": 0, "too_close_to_tell": 1}, "mean_difference": 0.06, "mean_absolute_difference_as_percent_of_the_mean_size": 4.0, "mean_absolute_difference_in_changes_between_members_as_percent_of_their_mean_size": 100.0}}}, {"quantity": "the saddle's energy from the gas, in eV", "methods_and_checks": ["Plane-wave PAW DFT on slabs in VASP 6.6.1, with no zero-point terms. A learned potential proposed the structures, r²SCAN+rVV10 converged them, and any other method is a single point on those. Where 17 saddles from the same search were set against experiments, mostly for small molecules on silicon and metals, r²SCAN+rVV10's energy from the gas was off by 0.38 eV on average (70% of their mean size), and too low in 16. Against seven measured activation energies of eliminations from silanes, halodisilanes and germanes in the gas, r²SCAN+rVV10 with zero-point terms was off by 0.18 eV on average (8%), and missed our mark on the changes between like reactions (0.28 eV off, or about 100% of their mean size). On those molecules ωB97M-V (7%) and CCSD(T) (5%) met our marks. The highest step of one atom's removal didn't predict the measured activation energies of eight whole etches of Si and SiO₂, and missed our mark. Three of those, all by halogens or their atoms, had a stage for which no path to a stable product was found, and the other five were off by 0.8 eV on average (about 80%). These checks, and any counts of repeated searches, are from calculations in our DFT code, another code. The quickest 26 of 28 steps that were searched afresh in both codes had the same sort of outcome, though in one a search found only a part of the path. Their r²SCAN+rVV10 barriers and other energies differed by a mean 0.018 eV (under 2%), and by at most 0.05 eV but for two reaction energies (0.13 and 0.28 eV), whose searches probably found different products. The other 2 weren't compared. RPBE has no dispersion term, so can put a state that dispersion binds, as it does a large adsorbed molecule, far too high. The methods' agreement is therefore also counted without it. A value “on a cluster” is a hybrid's on the slab, corrected to the named method on a cluster that is cut from it, and so isn't independent of that hybrid's."], "members": [{"member": "H₂O", "note": "Its own record lists a doubt. The bond may stay as a dative one, so this is an addition across it.", "r²SCAN+rVV10": -0.1, "CCSD(T) on a cluster": 0.34, "HSE06-D3(BJ)": 0.13, "rev-vdW-DF2": 0.01, "RPBE": 0.88, "ωB97M-V on a cluster": 0.25}, {"member": "none", "note": "Its own record lists a doubt. The bond may stay as a dative one, so this is an addition across it.", "r²SCAN+rVV10": 0.66, "CCSD(T) on a cluster": 0.98, "HSE06-D3(BJ)": 0.86, "rev-vdW-DF2": 0.72, "RPBE": 1.33, "ωB97M-V on a cluster": 0.84}], "agreement": {"margin": 0.03, "all methods but CCSD(T) on a cluster and RPBE and ωB97M-V on a cluster": {"on_each_member's_sign": {"agree": 1, "disagree": 1}, "on_each_pair's_order": {"agree": 1, "disagree": 0}}, "all methods": {"on_each_member's_sign": {"agree": 1, "disagree": 1}, "on_each_pair's_order": {"agree": 1, "disagree": 0}}, "HSE06-D3(BJ) against r²SCAN+rVV10": {"on_each_member's_sign": {"agree": 1, "disagree": 1}, "on_each_pair's_order": {"agree": 1, "disagree": 0}, "mean_difference": 0.215, "mean_absolute_difference_as_percent_of_the_mean_size": 56.6, "mean_absolute_difference_in_changes_between_members_as_percent_of_their_mean_size": 3.9}, "rev-vdW-DF2 against r²SCAN+rVV10": {"on_each_member's_sign": {"agree": 1, "disagree": 0, "too_close_to_tell": 1}, "on_each_pair's_order": {"agree": 1, "disagree": 0}, "mean_difference": 0.085, "mean_absolute_difference_as_percent_of_the_mean_size": 22.4, "mean_absolute_difference_in_changes_between_members_as_percent_of_their_mean_size": 6.6}, "CCSD(T) on a cluster against r²SCAN+rVV10": {"on_each_member's_sign": {"agree": 1, "disagree": 1}, "on_each_pair's_order": {"agree": 1, "disagree": 0}, "mean_difference": 0.38, "mean_absolute_difference_as_percent_of_the_mean_size": 100.0, "mean_absolute_difference_in_changes_between_members_as_percent_of_their_mean_size": 15.8}, "RPBE against r²SCAN+rVV10": {"on_each_member's_sign": {"agree": 1, "disagree": 1}, "on_each_pair's_order": {"agree": 1, "disagree": 0}, "mean_difference": 0.825, "mean_absolute_difference_as_percent_of_the_mean_size": 217.1, "mean_absolute_difference_in_changes_between_members_as_percent_of_their_mean_size": 40.8}, "ωB97M-V on a cluster against r²SCAN+rVV10": {"on_each_member's_sign": {"agree": 1, "disagree": 1}, "on_each_pair's_order": {"agree": 1, "disagree": 0}, "mean_difference": 0.265, "mean_absolute_difference_as_percent_of_the_mean_size": 69.7, "mean_absolute_difference_in_changes_between_members_as_percent_of_their_mean_size": 22.4}}}, {"quantity": "the adsorption energy, in eV", "methods_and_checks": ["Plane-wave PAW DFT on slabs in VASP 6.6.1, with no zero-point terms. A learned potential proposed the structures, r²SCAN+rVV10 converged them, and any other method is a single point on those. Where 17 saddles from the same search were set against experiments, mostly for small molecules on silicon and metals, r²SCAN+rVV10's energy from the gas was off by 0.38 eV on average (70% of their mean size), and too low in 16. Against seven measured activation energies of eliminations from silanes, halodisilanes and germanes in the gas, r²SCAN+rVV10 with zero-point terms was off by 0.18 eV on average (8%), and missed our mark on the changes between like reactions (0.28 eV off, or about 100% of their mean size). On those molecules ωB97M-V (7%) and CCSD(T) (5%) met our marks. The highest step of one atom's removal didn't predict the measured activation energies of eight whole etches of Si and SiO₂, and missed our mark. Three of those, all by halogens or their atoms, had a stage for which no path to a stable product was found, and the other five were off by 0.8 eV on average (about 80%). These checks, and any counts of repeated searches, are from calculations in our DFT code, another code. The quickest 26 of 28 steps that were searched afresh in both codes had the same sort of outcome, though in one a search found only a part of the path. Their r²SCAN+rVV10 barriers and other energies differed by a mean 0.018 eV (under 2%), and by at most 0.05 eV but for two reaction energies (0.13 and 0.28 eV), whose searches probably found different products. The other 2 weren't compared. RPBE has no dispersion term, so can put a state that dispersion binds, as it does a large adsorbed molecule, far too high. The methods' agreement is therefore also counted without it. A value “on a cluster” is a hybrid's on the slab, corrected to the named method on a cluster that is cut from it, and so isn't independent of that hybrid's."], "members": [{"member": "H₂O", "note": "Its own record lists a doubt. The bond may stay as a dative one, so this is an addition across it.", "r²SCAN+rVV10": -1.38, "CCSD(T) on a cluster": -1.2, "HSE06-D3(BJ)": -1.29, "rev-vdW-DF2": -1.28, "RPBE": -0.71, "ωB97M-V on a cluster": -1.25}, {"member": "none", "note": "Its own record lists a doubt. The bond may stay as a dative one, so this is an addition across it.", "r²SCAN+rVV10": -0.83, "CCSD(T) on a cluster": -0.71, "HSE06-D3(BJ)": -0.71, "rev-vdW-DF2": -0.75, "RPBE": -0.38, "ωB97M-V on a cluster": -0.73}], "agreement": {"margin": 0.03, "all methods but CCSD(T) on a cluster and RPBE and ωB97M-V on a cluster": {"on_each_member's_sign": {"agree": 2, "disagree": 0}, "on_each_pair's_order": {"agree": 1, "disagree": 0}}, "all methods": {"on_each_member's_sign": {"agree": 2, "disagree": 0}, "on_each_pair's_order": {"agree": 1, "disagree": 0}}, "HSE06-D3(BJ) against r²SCAN+rVV10": {"on_each_member's_sign": {"agree": 2, "disagree": 0}, "on_each_pair's_order": {"agree": 1, "disagree": 0}, "mean_difference": 0.105, "mean_absolute_difference_as_percent_of_the_mean_size": 9.5, "mean_absolute_difference_in_changes_between_members_as_percent_of_their_mean_size": 5.5}, "rev-vdW-DF2 against r²SCAN+rVV10": {"on_each_member's_sign": {"agree": 2, "disagree": 0}, "on_each_pair's_order": {"agree": 1, "disagree": 0}, "mean_difference": 0.09, "mean_absolute_difference_as_percent_of_the_mean_size": 8.1, "mean_absolute_difference_in_changes_between_members_as_percent_of_their_mean_size": 3.6}, "CCSD(T) on a cluster against r²SCAN+rVV10": {"on_each_member's_sign": {"agree": 2, "disagree": 0}, "on_each_pair's_order": {"agree": 1, "disagree": 0}, "mean_difference": 0.15, "mean_absolute_difference_as_percent_of_the_mean_size": 13.6, "mean_absolute_difference_in_changes_between_members_as_percent_of_their_mean_size": 10.9}, "RPBE against r²SCAN+rVV10": {"on_each_member's_sign": {"agree": 2, "disagree": 0}, "on_each_pair's_order": {"agree": 1, "disagree": 0}, "mean_difference": 0.56, "mean_absolute_difference_as_percent_of_the_mean_size": 50.7, "mean_absolute_difference_in_changes_between_members_as_percent_of_their_mean_size": 40.0}, "ωB97M-V on a cluster against r²SCAN+rVV10": {"on_each_member's_sign": {"agree": 2, "disagree": 0}, "on_each_pair's_order": {"agree": 1, "disagree": 0}, "mean_difference": 0.115, "mean_absolute_difference_as_percent_of_the_mean_size": 10.4, "mean_absolute_difference_in_changes_between_members_as_percent_of_their_mean_size": 5.5}}}, {"quantity": "the reaction energy, in eV", "methods_and_checks": ["Plane-wave PAW DFT on slabs in VASP 6.6.1, with no zero-point terms. A learned potential proposed the structures, r²SCAN+rVV10 converged them, and any other method is a single point on those. Where 17 saddles from the same search were set against experiments, mostly for small molecules on silicon and metals, r²SCAN+rVV10's energy from the gas was off by 0.38 eV on average (70% of their mean size), and too low in 16. Against seven measured activation energies of eliminations from silanes, halodisilanes and germanes in the gas, r²SCAN+rVV10 with zero-point terms was off by 0.18 eV on average (8%), and missed our mark on the changes between like reactions (0.28 eV off, or about 100% of their mean size). On those molecules ωB97M-V (7%) and CCSD(T) (5%) met our marks. The highest step of one atom's removal didn't predict the measured activation energies of eight whole etches of Si and SiO₂, and missed our mark. Three of those, all by halogens or their atoms, had a stage for which no path to a stable product was found, and the other five were off by 0.8 eV on average (about 80%). These checks, and any counts of repeated searches, are from calculations in our DFT code, another code. The quickest 26 of 28 steps that were searched afresh in both codes had the same sort of outcome, though in one a search found only a part of the path. Their r²SCAN+rVV10 barriers and other energies differed by a mean 0.018 eV (under 2%), and by at most 0.05 eV but for two reaction energies (0.13 and 0.28 eV), whose searches probably found different products. The other 2 weren't compared. RPBE has no dispersion term, so can put a state that dispersion binds, as it does a large adsorbed molecule, far too high. The methods' agreement is therefore also counted without it. A value “on a cluster” is a hybrid's on the slab, corrected to the named method on a cluster that is cut from it, and so isn't independent of that hybrid's. A relay comes back unchanged, so it can't change this energy. Any differences here only show which forms of the surface and the product each case's search found."], "members": [{"member": "H₂O", "note": "Its own record lists a doubt. The bond may stay as a dative one, so this is an addition across it.", "r²SCAN+rVV10": 0.15, "CCSD(T) on a cluster": 0.39, "HSE06-D3(BJ)": 0.31, "rev-vdW-DF2": 0.24, "RPBE": 0.78, "ωB97M-V on a cluster": 0.32}, {"member": "none", "note": "Its own record lists a doubt. The bond may stay as a dative one, so this is an addition across it.", "r²SCAN+rVV10": 0.14, "CCSD(T) on a cluster": 0.32, "HSE06-D3(BJ)": 0.29, "rev-vdW-DF2": 0.22, "RPBE": 0.75, "ωB97M-V on a cluster": 0.26}], "agreement": {"margin": 0.03, "all methods but CCSD(T) on a cluster and RPBE and ωB97M-V on a cluster": {"on_each_member's_sign": {"agree": 2, "disagree": 0}, "on_each_pair's_order": {"agree": 0, "disagree": 0, "too_close_to_tell": 1}}, "all methods": {"on_each_member's_sign": {"agree": 2, "disagree": 0}, "on_each_pair's_order": {"agree": 0, "disagree": 0, "too_close_to_tell": 1}}, "HSE06-D3(BJ) against r²SCAN+rVV10": {"on_each_member's_sign": {"agree": 2, "disagree": 0}, "on_each_pair's_order": {"agree": 0, "disagree": 0, "too_close_to_tell": 1}, "mean_difference": 0.155, "mean_absolute_difference_as_percent_of_the_mean_size": 106.9, "mean_absolute_difference_in_changes_between_members_as_percent_of_their_mean_size": null}, "rev-vdW-DF2 against r²SCAN+rVV10": {"on_each_member's_sign": {"agree": 2, "disagree": 0}, "on_each_pair's_order": {"agree": 0, "disagree": 0, "too_close_to_tell": 1}, "mean_difference": 0.085, "mean_absolute_difference_as_percent_of_the_mean_size": 58.6, "mean_absolute_difference_in_changes_between_members_as_percent_of_their_mean_size": null}, "CCSD(T) on a cluster against r²SCAN+rVV10": {"on_each_member's_sign": {"agree": 2, "disagree": 0}, "on_each_pair's_order": {"agree": 0, "disagree": 0, "too_close_to_tell": 1}, "mean_difference": 0.21, "mean_absolute_difference_as_percent_of_the_mean_size": 144.8, "mean_absolute_difference_in_changes_between_members_as_percent_of_their_mean_size": null}, "RPBE against r²SCAN+rVV10": {"on_each_member's_sign": {"agree": 2, "disagree": 0}, "on_each_pair's_order": {"agree": 0, "disagree": 0, "too_close_to_tell": 1}, "mean_difference": 0.62, "mean_absolute_difference_as_percent_of_the_mean_size": 427.6, "mean_absolute_difference_in_changes_between_members_as_percent_of_their_mean_size": null}, "ωB97M-V on a cluster against r²SCAN+rVV10": {"on_each_member's_sign": {"agree": 2, "disagree": 0}, "on_each_pair's_order": {"agree": 0, "disagree": 0, "too_close_to_tell": 1}, "mean_difference": 0.145, "mean_absolute_difference_as_percent_of_the_mean_size": 100.0, "mean_absolute_difference_in_changes_between_members_as_percent_of_their_mean_size": null}}}]}